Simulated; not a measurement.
{"title": "Selective deposition: Hf(NMe₂)₄ [tetrakis(dimethylamido)hafnium] on a layer of the inhibitor hexyne [3-hexyne] on bare C54-TiSi₂(001)", "layer": {"each_molecule_binds_by": "hexyne → C₆H₉* + H*", "molecules_in_the_full_cell": 4, "molecules_per_nm2": 2.6, "note": "The layer is taken as given here, whether or not it would form and last at a process's temperature."}, "notation": "A star marks what is bound to the surface, and an inhibitor's group is written as its formula in square brackets.", "series": [{"series": "Selective deposition: Hf(NMe₂)₄ [tetrakis(dimethylamido)hafnium] on a layer of hexyne [3-hexyne] on each surface", "what_changes": "the surface"}, {"series": "Selective deposition: each precursor on a layer of hexyne [3-hexyne] on bare C54-TiSi₂(001)", "what_changes": "the precursor"}, {"series": "Selective deposition: Hf(NMe₂)₄ [tetrakis(dimethylamido)hafnium] on a layer of each inhibitor on bare C54-TiSi₂(001)", "what_changes": "the inhibitor"}], "method": {"slab": "The slab was cut from the bulk crystal, with 4 atomic layers. The lowest 2 are held at the bulk's places. Learned potentials proposed the layer's packing. For this record DFT relaxed all but the 48 held atoms of the slab's 160 (Ti₃₂Si₆₄C₂₄H₄₀), in a periodic cell of 12.55 by 12.62 Å at 98° (1.57 nm²) that is 30 Å high. Those atoms and that height are the full layer's.", "dft": "Plane-wave PAW DFT, with a cutoff of 510 eV (around which the plane waves fade out), a 2×2 mesh of k-points shifted from Γ by 0.5 and 0.5 of a step, Gaussian smearing of 0.2 eV and a dipole correction. Each gas is one molecule in a box, at the same cutoff. Structures were converged on r²SCAN+rVV10's own forces, to 0.05 eV/Å, or at worst 0.1, unless a doubt says otherwise, by our optimiser, in which a learned potential only chooses the next point. Each energy is then a single point with a search for lower electronic states, magnetic ones included. The values in optB88-vdW and rev-vdW-DF2 are such single points on r²SCAN+rVV10's structures, and not those methods' own minima or saddles.", "search": "The structures were proposed by the potential PET-MAD (PET-MAD-S 1.6, learned from r²SCAN without spin), with D3(BJ) added. For binding, the whole precursor was dropped on the layer from up to 30 starts, and the lowest were briefly annealed with the layer. A reaction's own start counts as bound too, unless the potential's way in to it has a hump that would hinder it. A lower start behind such a hump is noted, or listed as a reaction if it binds by over 1.8 eV. Each search's energies count from the lowest, in DFT, of a few forms of the layer alone, among them any lower one that it had itself made. These reactions were searched, unless a note says otherwise: the sort that is fastest on the clean face and up to two others, at the roomiest places that the layer leaves, and the likeliest of a few sorts of attack on the inhibitor. For each, the precursor was lowered into the layer from up to 30 starts, held with its bonds half made, and annealed. The lowest structures were climbed to saddles, or scanned along those bonds. Where the top was low, the precursor was also drawn back out by stages, to look for a higher point on its way in. DFT then converged the best path's top and its products, but didn't follow the path between them. A saddle has a negative curvature in DFT along the reacting bonds, and may have soft unstable motions besides. Where none was reached, the top is a structure that springs held, without the springs' energy, which can lie above or below the true saddle. Where the way in has a top too, the values are for the one whose free energy at 500 K is estimated to be higher, and each rate takes whichever is higher by its own method and temperature. A second learned potential also annealed some of the best structures, and its structure is used where DFT found that clearly lower. A lower pose or path, or another reaction altogether, may exist.", "warnings": "The optimiser's points go through the program's interface for dynamics, which can warn of a trajectory's energy whenever the search jumps to an unrelated structure. A real change of electronic state at a given structure shows against its single point, and is then listed as a doubt.", "states": "All of these are r²SCAN+rVV10's, unless a key names another method. An atom's number is its place in the cell, and a bonded neighbour is any atom within about 1.3 times the sum of the covalent radii, which at a saddle can be a mere contact. Energies count from the surface before the step, with any arriving gas far away. Atoms' moments are Hirshfeld's. The dipole is the whole cell's, and is positive where its positive end is on top. The room above a site is the mean distance to the inhibitors' nearest heavy atom from points 1.5, 3 and 4.5 Å above it, each counted up to 6 Å. Positions are those of the precursor and the atoms that hold it, with the vacuum along +z.", "rates": "Rates are by transition-state theory, from each named method's energies on r²SCAN+rVV10's structures, with a value for each temperature. The spread is the range of the methods' logarithms. rev-vdW-DF2 and optB88-vdW are close kin, so their agreement shows little. Gases are ideal, with their translation, rigid rotation, symmetry number and spin. Estimated vibrations come from a rule of ours, which turns a gas's rigid motions into soft vibrations and is fitted to calculated ones, so their prefactors are only typical ones. On 919 calculated states, most of them outside that fit, it misses the free energy's thermal part by 12% on average (about 13-fold in a rate at 280 °C), and by far more with bulky ligands, so it's shifted to match a like calculated state where there is one. For a bulky precursor that is bonded or reacting on an insulator's layer, that shift instead comes from fits of ours to how tightly its structure is held, made on about 4,000 calculated states. With each face left out in turn, they miss those states' thermal part by 5% on average (about threefold in a rate at 250 °C). They're less sure in the most crowded states, and at a top that is no saddle. On a conductor's layer the same fits are used, and are less sure, since they were made on insulators. They're corrected there by half of their mean miss on the clean face, for that precursor or else for others. Every site is taken to cover 0.2 nm², to match the calculated one, to ignore its neighbours and to trap each molecule that strikes it while it's empty. Desorption follows from that by detailed balance. “At once” marks a constant over kT/h, about 10¹³ s⁻¹, where this theory fails and no spread is given. A reaction's rate is how fast an unreacted site is converted for good, if that were its only reaction. A product can fall back until its by-product leaves, or until a further step uses it up, which is assumed to take a second. Only the time that a site spends unreacted is counted, so a rate can exceed that step's. An H atom that splits off an arriving molecule on a metal is assumed not to return. The rate includes the wait for a molecule, so it can't exceed the collisions, and methods that all reach that limit may still differ on the barrier. Tunnelling, other conformers and a weakly bound molecule's free gliding are left out, so the spread isn't the whole error. These are single steps on an ideal face, and not rates of growth."}, "known_errors": ["This method's transition states missed our check against measurements: r²SCAN+rVV10 put 18 of 19, mostly of small molecules on silicon and metals, lower against the gas than experiments do, and was off by 0.38 eV on average (76% of their mean size, or 3.7 decades in a rate at 250 °C), and rev-vdW-DF2 by 0.30 eV (59%). A second check judged r²SCAN+rVV10's mean errors by pass marks that we fixed beforehand. Its measurements are mostly of small molecules, and its desorptions mostly of weakly bound ones, near 200 K. The 55 free-energy barriers to desorption from metals were 22% off, mostly too high, which passes, but is no better than guessing one value for all (rev-vdW-DF2 was 30% off, mostly too low, and misses). Without Au and Ag r²SCAN+rVV10's error is 32%, which would miss. The 31 on bare oxides and graphite were 18% off, which passes (rev-vdW-DF2 was 29% off, and misses). The 20 prefactors of desorption were 1.5 decades off, mostly too high, which only just passes, but is no better than guessing one value for all. The 16 free-energy barriers to a first reaction on metals were 26% off, mostly too low, which misses (rev-vdW-DF2 was 26% off, mostly too low, and misses). The 14 free-energy barriers to a layer's decomposition on metals were 51% off, mostly too high, which misses, and is no better than guessing one value for all (rev-vdW-DF2 was 50% off, and misses). The worst was four times too high, in a perfect layer that left its fragments no free site, and 3 more layers gave no value. The 10 chances that a precursor reacts at a collision were 4.2 decades off, too high in 8, which misses, and is no better than guessing one value for all (rev-vdW-DF2 was 4.0 decades off, too high in 8, and misses). About half of those references are our estimates from the dose that saturates a face, whereas the calculation is for its best site. The 12 chances that H₂ or CH₄ reacts at a collision with a metal were 1.6 decades off, too high in 12, which passes (rev-vdW-DF2 was 1.0 decades off, too high in 10, and passes). The 43 full layers' densities were 27% off, which misses. On metals the outcome was right for 42 of 43 molecules that react on heating, and 18 of 27 that leave whole, which misses. Another 5 of its slowest cases hadn't ended. No rate was checked for a precursor of Mo, Ru or Hf, on a native oxide, or for any precursor on a layer.", "The layer is one packing in a small periodic cell, on an ideal slab, and a missing molecule repeats in every cell. A real layer has a range of gaps, and boundaries and dirt, and can spread aside to make room. A co-reactant can also change it, as by hydrolysing a silane's remaining ligands. So these numbers don't say whether a real film grows. No barrier in a layer has been checked against a measurement.", "Forty cases on layers were searched again, from another seed and with twice the effort. In r²SCAN+rVV10, 76 bound states moved by 0.06 eV on average (5% of the binding), and three were lower by 0.2 to 0.9 eV. 126 reactions' tops moved by 0.15 eV (13% of their mean distance from the gas's level): 12 were lower by 0.2 to 1.3 eV, and 14 higher by 0.2 to 1.0. So the fastest rate at 250 °C moved over a hundredfold on 17 of 75 faces. Both searches share their potentials and their rules for sites, and can miss the same path.", "Outside the rates, energies are electronic ones, extrapolated to no smearing, with no zero-point, thermal or entropy terms and no spin–orbit coupling. They hold for this slab and coverage, and the slab's size wasn't varied for this case.", "These are calculated steps on ideal slabs, and no forecast of whether or where a film grows, even where the methods agree. A rule that we built on such steps called 22 of 50 published cases of selective deposition rightly (44%), where always saying “no selectivity” gets 25.", "The TiSi₂(001) slab isn't in its lowest form. The values here count from the slab as it was prepared, unless they say otherwise. We didn't test whether a state has taken a lower form."], "on_the_full_layer": {"the_layer_alone": {"room_above_the_roomiest_site_Å": 3.3, "work_function_eV": 3.11, "dipole_e_Å": 0.68}, "binding": {"value": {"quantity": "adsorption energy of the whole precursor, which is negative where it binds", "eV": {"r²SCAN+rVV10": -0.68, "optB88-vdW": -0.83, "rev-vdW-DF2": -0.54}, "agreement": "The slab's 3 methods with dispersion agree on the sign, and span 0.29 eV, or 43% of r²SCAN+rVV10's value."}, "held_by": "no bond or hydrogen bond, going by distances", "shortest_distances_Å": {"its H to an inhibitor's H": 1.98}, "height_of_its_Hf_above_the_undisturbed_layer's_highest_heavy_atom_Å": 3.0, "bader_charge_of_the_bound_molecule_e": 0.01}, "reactions": [{"sort": "scission of its Hf–NMe₂ bond", "equation": "Hf(NMe₂)₄ → Hf(NMe₂)₃* + NMe₂*"}, {"sort": "scission of one of its C–H bonds", "equation": "Hf(NMe₂)₄ → C₈H₂₃HfN₄* + H*, by C–H scission"}], "not_searched": ["No attack on the inhibitor was searched, since none of the usual sorts suits it and this precursor."], "rates": {"celsius": [150, 250, 350], "gas_pressure_Pa": 10, "log10_collisions_with_a_site_per_second": [4.1, 4.1, 4.0], "the_whole_molecule": {"vibrations": "estimated", "entropy_of_adsorption_J_per_mol_K_at_250_C_and_1_bar": -215, "desorption": {"log10_rate_constant_per_second": {"r²SCAN+rVV10": [12.3, "at once", "at once"], "rev-vdW-DF2": ["at once", "at once", "at once"], "optB88-vdW": [10.5, 12.2, "at once"]}}, "log10_share_of_sites_taken_if_it_did_not_react": {"r²SCAN+rVV10": [-8.2, -9.6, -10.5], "rev-vdW-DF2": [-9.9, -10.9, -11.6], "optB88-vdW": [-6.4, -8.1, -9.2], "spread": [3.5, 2.8, 2.4]}}, "reactions": [{"equation": "Hf(NMe₂)₄ → Hf(NMe₂)₃* + NMe₂*"}, {"equation": "Hf(NMe₂)₄ → C₈H₂₃HfN₄* + H*, by C–H scission"}]}}, "on_the_layer_with_one_molecule_missing": {"the_layer_alone": {"room_above_the_roomiest_site_Å": 4.7, "work_function_eV": 3.22, "dipole_e_Å": 0.57}, "binding": {"value": {"quantity": "adsorption energy of the whole precursor, which is negative where it binds", "eV": {"r²SCAN+rVV10": -1.93, "optB88-vdW": -1.89, "rev-vdW-DF2": -1.64}, "agreement": "The slab's 3 methods with dispersion agree on the sign, and span 0.29 eV, or 15% of r²SCAN+rVV10's value."}, "held_by": "bonding of its N to the face's Ti and bonding of its Hf to the face's Si", "shortest_distances_Å": {"its Hf to the face's Si": 3.0, "its N to the face's Ti": 2.16}, "height_of_its_Hf_above_the_undisturbed_layer's_highest_heavy_atom_Å": -0.8, "bader_charge_of_the_bound_molecule_e": -0.12}, "reactions": [{"sort": "scission of its Hf–NMe₂ bond", "equation": "Hf(NMe₂)₄ → Hf(NMe₂)₃* + NMe₂*", "outcome": "Its products didn't keep their bonds as DFT relaxed them."}, {"sort": "scission of one of its C–H bonds", "equation": "Hf(NMe₂)₄ → C₈H₂₃HfN₄* + H*, by C–H scission"}], "not_searched": ["No attack on the inhibitor was searched, since none of the usual sorts suits it and this precursor."], "rates": {"celsius": [150, 250, 350], "gas_pressure_Pa": 10, "log10_collisions_with_a_site_per_second": [4.1, 4.1, 4.0], "the_whole_molecule": {"vibrations": "estimated", "entropy_of_adsorption_J_per_mol_K_at_250_C_and_1_bar": -347, "desorption": {"log10_prefactor_per_second_at_250_C": 26.0, "arrhenius_activation_energy_eV_at_250_C": {"r²SCAN+rVV10": 1.87, "rev-vdW-DF2": 1.58, "optB88-vdW": 1.82}, "log10_rate_constant_per_second": {"r²SCAN+rVV10": [3.7, 8.0, 10.9], "rev-vdW-DF2": [7.2, 10.8, "at once"], "optB88-vdW": [4.3, 8.5, 11.3], "spread": [3.5, 2.8, null]}}, "log10_share_of_sites_taken_if_it_did_not_react": {"r²SCAN+rVV10": [-0.1, -3.9, -6.8], "rev-vdW-DF2": [-3.0, -6.7, -9.2], "optB88-vdW": [-0.4, -4.4, -7.2], "spread": [2.9, 2.8, 2.4]}}, "reactions": [{"equation": "Hf(NMe₂)₄ → C₈H₂₃HfN₄* + H*, by C–H scission"}]}}, "notes_on_the_results": {"doubts": ["This four-layer slab takes a slight (2×1) distortion, which is calculated and not a measured one."]}, "run_times": ["annealing of the layer with the learned potential PET-MAD and D3(BJ), 2 runs (144 to 160 atoms): 471 to 654 s each on 16 vCPUs (AMD EPYC).", "search for the precursor's poses on the layer with the learned potential PET-MAD and D3(BJ), 2 runs (181 to 197 atoms): 714 to 757 s each on 16 vCPUs (Intel Xeon).", "search for the precursor's reaction in the layer with the learned potential PET-MAD and D3(BJ), 4 runs (181 to 197 atoms): 2,608 to 5,326 s each on 16 vCPUs (AMD EPYC, Intel Xeon).", "r²SCAN+rVV10 relaxation of a molecule in the DFT code, with the learned potential PET-MAD choosing the steps (37 atoms): 169 s on 16 vCPUs (AMD EPYC).", "r²SCAN+rVV10 single point of a molecule in the DFT code, with a search for lower electronic states (37 atoms): 47 s on 16 vCPUs (AMD EPYC).", "r²SCAN+rVV10 relaxation, with the learned potential PET-MAD choosing the steps, 19 runs (144 to 197 atoms): 61 to 861 s each on 16 vCPUs (AMD EPYC, Intel Xeon).", "anneals by molecular dynamics, and relaxations with a learned potential, and not DFT, 9 runs (181 to 197 atoms): 70 to 198 s each on one shared H100.", "r²SCAN+rVV10 single point, with a search for lower electronic states, 12 runs (144 to 197 atoms): 774 to 5,648 s each on 16 vCPUs (AMD EPYC, Intel Xeon).", "r²SCAN+rVV10 search for a saddle in the DFT code, with the learned potential PET-MAD choosing the steps, 6 runs (181 to 197 atoms): 493 to 1,945 s each on 16 vCPUs (Intel Xeon).", "rev-vdW-DF2 single point, with a search for lower electronic states, 10 runs (144 to 197 atoms): 335 to 1,266 s each on 16 vCPUs (AMD EPYC, Intel Xeon).", "optB88-vdW single point, with a search for lower electronic states, 10 runs (144 to 197 atoms): 315 to 1,506 s each on 16 vCPUs (AMD EPYC, Intel Xeon).", "rev-vdW-DF2 single point of a molecule in the DFT code, with a search for lower electronic states (37 atoms): 23 s on 16 vCPUs (AMD EPYC).", "optB88-vdW single point of a molecule in the DFT code, with a search for lower electronic states (37 atoms): 24 s on 16 vCPUs (AMD EPYC)."]}